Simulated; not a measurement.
{"formula": "Ag2HgGeTe2Se2", "space_group": "Fmm2", "property": "surface energy and work function", "of": {"face": "(0 1 0)", "terminations": ["HgGeSe2, with Te at 2.03 Å beneath it as cut", "Te, with 2 Ag at 0.17 Å beneath it as cut"]}, "method": {"name": "r²SCAN+rVV10 on a slab", "program": "dft", "known_error": "In our r²SCAN tests, work functions were 0.2 eV too low on average and up to 0.7 (37 faces of 16 crystals), and five elements' mean surface energies within 21% of measurement; compounds' are untested."}, "notes": ["The surface stress is rough: in our test on one face of a metal, it went from 0.8 to 1.9 N/m with the mesh and the thickness.", "The cut breaks 3.8 Ag–Se (2.61 Å), 1.9 Ge–Te (2.60 Å) and 1.9 Hg–Te (2.80 Å) bonds per nm², for the two new faces together.", "The slab's two sides differ, so its energy and stress are their means, and any pair of numbers is in the order of the terminations.", "The slab is bare and stoichiometric. A learned potential (PET-OMat) chose its cut and starting positions, from which r²SCAN+rVV10 relaxed it, with its middle held. A reconstruction may have been missed, and no other thickness was tried.", "The values leave out spin–orbit coupling.", "The remaining notes are on the crystal's structure and ground state.", "r²SCAN+rVV10 puts Cu's and Ag's filled d levels too high, so such a compound's gap is typically 0.6 to 1.1 eV too narrow, and can close."], "caution": "Some of these results are doubtful; see the notes after them.", "structure": {"cell": {"a": 8.563, "b": 8.821, "c": 12.223}, "sites": [["Ag", "8b", 0.25, 0.25, 0], ["Hg", "4a", 0, 0, 0.2383], ["Ge", "4a", 0, 0, 0.7266], ["Te", "8c", 0, 0.2303, 0.8589], ["Se", "8d", 0.228, 0, 0.6128]], "relaxed_in": "r²SCAN+rVV10", "starting_structure": "a calculated one from the Open Quantum Materials Database", "slab": {"atoms": 24, "thickness_A": 13.2, "surface_cell": {"a": 7.46, "b": 7.46, "gamma": 110.0}}}, "values": {"mean_surface_energy_J_per_m2": 0.45, "work_function_eV": [5.37, 5.28], "mean_tensile_surface_stress_averaged_over_directions_N_per_m": 0.9, "outer_atoms_move_out_from_slab_middle_A": [{"Se": 0.11, "Hg": -0.53, "Ge": 0.18}, {"Te": 0.36}]}, "ground_state": {"method": "r²SCAN+rVV10", "program": "dft", "energy_above_hull_meV_per_atom": 43, "magnetic_order": "none"}, "notes_on_the_results": {"notes": ["Relaxing moves Ag atoms by up to 1.0 Å, so the values are of a face that has rearranged, and may no longer end as it was cut.", "Another cut of this face, which the learned potential puts about as low or lower, wasn't calculated to the end or failed a check."]}, "run_times": {"this_property": ["The learned potential PET-OMat, first guess at the structure, which DFT may not use (8 atoms): 8 s on 4 vCPUs (Intel Xeon).", "The learned potential PET-OMat, screening and relaxations of candidate slabs, 3 runs (at most 112 atoms): from 51 s (1 face) to 3.8 min (13 faces) on 16 vCPUs, summing to 5.5 min.", "r²SCAN+rVV10 relaxation in a fixed cell, 4 runs (cell with vacuum): from 76 s (24 atoms, 25 k-points, 7 steps) to 7.9 min (48 atoms, 20 k-points, 10 steps) on 16 vCPUs (AMD EPYC), summing to 13 min.", "r²SCAN+rVV10 single point, 7 runs: from 38 s (8 atoms, 960 k-points) to 4.9 min (48 atoms, 40 k-points, cell with vacuum) on 16 vCPUs (AMD EPYC), summing to 15 min.", "Together these used 9.0 vCPU-hours.", "These runs were for 4 cuts of its faces together."]}}